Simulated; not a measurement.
{"formula": "Tl3Y2USe6", "space_group": "C2/m", "property": "magnetic ground state among collinear orders", "method": {"name": "r²SCAN+rVV10", "program": "dft", "known_error": "On compounds of Ce, Yb and the actinides in our tests, it told rightly whether a magnet has a net moment or is an antiferromagnet in 29 of 41, and gave moments to 30 of 43 that have no magnetic order. Its competing phases and elements may have used any of our builds. Put on one zero, their energies agreed within 0.13 meV per atom in nine of ten, but about one magnetic run in fifty ended in another state."}, "notes": ["The moments are spins alone, and a site's is that within a sphere whose radius is about 0.4 of its atom's shortest bond.", "The values with spin–orbit coupling rest on a further run, with no atom moved and the spins started along c. All the others leave it out. A small change in an actinide's spin doesn't show that the coupling matters little.", "A partly filled 5f shell has several states in r²SCAN, and a calculation can end in one that is up to 0.1 eV per atom above the lowest, with another gap and another ranking of the magnetic orders.", "The moments on uranium are the spins alone, without the orbital moment, which opposes the spin and is usually as large or larger. The real moments on uranium, and their order, may be quite different, or they may vanish.", "r²SCAN puts the filled 5f levels of uranium too high and the empty ones too low, so the real gap may be much wider than r²SCAN's.", "The nearest spins form triangles, whose three spins can't all be opposed. So a non-collinear order, which this search leaves out, may be lower."], "caution": "Some of these results are doubtful; see the notes after them.", "structure": {"cell": {"a": 7.237, "b": 12.53, "c": 8.078, "beta": 107.37}, "sites": [["Tl", "2a", 0, 0, 0], ["Tl", "4g", 0, 0.3348, 0], ["Y", "4h", 0, 0.1668, 0.5], ["U", "2d", 0, 0.5, 0.5], ["Se", "4i", 0.229, 0, 0.707], ["Se", "8j", 0.2395, 0.33, 0.7085]], "relaxed_in": "r²SCAN+rVV10", "starting_structure": "a calculated one from the Alexandria database"}, "values": {"magnetic_order": "antiferromagnetic", "kind_of_order_is_decided_in_this_method": false, "net_moment_μB_per_formula_unit": 0.0, "site_moments_μB": {"U": [2.64, -2.64]}, "with_spin_orbit": {"sizes_of_spin_moments_μB": {"U": 2.47}}, "without_it_on_the_same_k_points": {"sizes_of_spin_moments_μB": {"U": 2.64}}, "list_of_orders": [{"order": "the ground state's order (spins opposed in 2/3 of the U–U pairs at 7.24 Å and none at 8.08 Å)", "energy_meV_per_magnetic_atom": -2.3}, {"order": "spins opposed in 2/3 of the U–U pairs at 7.24 Å and all at 8.08 Å", "energy_meV_per_magnetic_atom": -2.1}, {"order": "spins opposed in none of the U–U pairs at 7.24 Å and all at 8.08 Å", "energy_meV_per_magnetic_atom": -0.2}, {"order": "parallel spins", "energy_meV_per_magnetic_atom": 0}]}, "ground_state": {"method": "r²SCAN+rVV10", "program": "dft", "energy_above_hull_meV_per_atom": 8}, "notes_on_the_results": {"notes": ["By their coarse meshes of k-points, the list's energies can be several meV off.", "The magnetic order is undecided, since the lowest states are too close to rank with confidence. One of them has a net moment of 3.0 μB per formula unit, and the values are for another. Spins are opposed in 2/3 of the U–U pairs at 7.24 Å and in none at 8.08 Å. The spins form alternating (110) layers, 6.0 Å apart. With its spins parallel, the net moment is 3.00 μB per formula unit, which counts the spin outside the spheres too.", "This is the lowest state found from seven collinear starts. The list's distances and energies, per U, are from rougher runs with fewer k-points, on the structure relaxed from parallel spins. With the full k-points, and relaxed only where that promised a gain, this state lies 0.8 meV per U below parallel spins. Relaxing this order promised next to no gain, so its structure is the one to which the parallel start relaxed. The gap depends on the order: in r²SCAN+rVV10 and on the same k-points, another state, with a net moment of 3.0 μB per formula unit, has a gap that is 0.10 eV narrower. The list leaves out the state without moments, which lies at +1957.", "The ground state's band edges weren't searched for again with spin–orbit coupling, so its gap with that may be too wide."]}}